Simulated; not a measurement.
{"formula": "Hg3RuO2F6", "space_group": "P-3m1", "property": "Bader charges", "method": {"name": "r²SCAN+rVV10, with Bader's analysis of the density", "program": "our DFT code", "known_error": "In our tests on over 100 crystals, our DFT code's and VASP's mean charges of an element differed by 0.01 e in the median, and by about 0.3 e at most, in perchlorates, where our DFT code's match a calculation with all the electrons."}, "notes": ["A Bader charge is not an oxidation state: in a salt it's usually smaller, and in an alloy it also counts how the atoms share the space.", "Our own script averages the atoms' charges, and gives any maximum of the density on a bond between two like atoms of a non-metal or metalloid to those atoms.", "The values leave out spin–orbit coupling.", "The remaining notes are on the crystal's structure and ground state.", "The ground state's two gaps alone don't show whether spin–orbit coupling has inverted the bands.", "Without a U, the gap in r²SCAN+rVV10 of a compound with moments on an open d shell can be several times too narrow.", "With spin–orbit coupling a gap in r²SCAN+rVV10 is usually too narrow, unless the bands are inverted, so it needn't be nearer the real one than the gap without.", "The magnetic orders were compared without spin–orbit coupling, which is strong on Ru, and can change which is lowest.", "r²SCAN+rVV10 can choose the wrong magnetic order, or give one to a crystal that really has none."], "structure": {"cell": {"a": 6.85, "c": 4.919}, "sites": [["Hg", "3e", 0.5, 0, 0], ["Ru", "1b", 0, 0, 0.5], ["O", "2d", "1/3", "2/3", 0.1141], ["F", "6i", 0.136, 0.864, 0.7134]], "relaxed_in": "r²SCAN+rVV10", "starting_structure": "a calculated one, made by putting other elements into a structure from the Materials Project or the Crystallography Open Database and relaxing it with the learned potential PET-OMat"}, "values": {"mean_charges_e": {"Hg": 1.18, "Ru": 2.21, "O": -0.9, "F": -0.66}, "mean_basin_volumes_Å3": {"Hg": 21.4, "Ru": 10.7, "O": 15.1, "F": 14.9}}, "ground_state": {"method": "r²SCAN+rVV10", "program": "our DFT code", "energy_above_hull_meV_per_atom": 104, "magnetic_order": "antiferromagnetic"}, "notes_on_the_results": {"notes": ["The basins leave out 3% of the cell, where the density is under 0.001 electrons per bohr³."]}, "run_times": {"this_property": ["Our DFT code, r²SCAN+rVV10 single point with Bader charges (24 atoms, 144 k-points, spin-polarised): 50 s on 16 vCPUs (Intel Xeon)."]}}